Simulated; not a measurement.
{"formula": "PrBO3", "space_group": "Pnma", "property": "point defect", "of": {"defect": "interstitial H"}, "method": {"name": "DD-RSH-CAM supercell at one k-point, with the atoms held where r²SCAN left them after a search in PBEsol, and corrected for its size", "program": "VASP 6.6.1, with our DFT code for the band gap and the permittivities, and pydefect 0.10.1 for the correction", "known_error": "Hydrogen's levels were 0.13 eV from measured ones on average in eight semiconductors, though in wide gaps it came out deep where a shallow state is also seen."}, "notes": ["Charges from +1 to −1 were calculated, in a supercell of 80 atoms whose images lie 10.1 Å apart. There, at one mean-value k-point, away from Γ, VASP relaxed twelve defect structures with PBEsol, and then, with r²SCAN, the best at each charge that the defect held. A relaxation stops, often at its first step in the second functional, once it is predicted to gain under 4 meV more in the first or 8 meV in the second, and that gain is counted. One that runs out of steps may have up to 50 meV left. The size correction (after Kumagai and Oba) uses a static permittivity of 11.2 to 14.6 by axis.", "Only its likeliest places were calculated, so a lower one may have been missed. Only the nearest neighbours are listed, so longer bonds may be left out.", "In our tests on nine oxides of Zn, Cd or main-group metals, DD-RSH-CAM's gap was always wider than the measured one, by 0.7 eV on average. So this gap may be too wide, and levels may lie nearer one edge or both than is given.", "The remaining notes are on the crystal's structure and ground state.", "Pr is calculated as trivalent, with its 4f electrons held in the core, so their moment and levels are left out. Its PAW file is pslibrary's, regenerated with an added f projector that was set by agreement with VASP.", "Pr's filled 4f level can really lie above the anions' bands, and narrow the gap greatly.", "The gap in r²SCAN is usually too narrow, unless a real 4f level lies inside it."], "caution": "The crystal's structure or ground state is in some doubt; see the notes after the results.", "values": {"host_band_gap_eV": 8.03, "stable_charges": [1, -1], "transition_levels": [{"charges": "+1/-1", "above_valence_band_eV": 5.24, "below_conduction_band_eV": 2.78}]}, "structure": {"cell": {"a": 5.799, "b": 5.074, "c": 8.178}, "sites": [["Pr", "4c", 0.2428, 0.25, 0.0846], ["B", "4c", 0.0837, 0.25, 0.7384], ["O", "4c", 0.0992, 0.25, 0.5717], ["O", "8d", 0.0878, 0.0167, 0.8234]], "relaxed_in": "r²SCAN", "starting_structure": "a calculated one from the Materials Project"}, "ground_state": {"method": "r²SCAN", "program": "our DFT code", "energy_above_hull_meV_per_atom": 0, "magnetic_order_without_4f_moments": "none"}, "notes_on_the_results": {"notes": ["VASP then ran DD-RSH-CAM on three of the defect's structures and on the perfect cell, with the atoms held. Those are the states that were stable in r²SCAN or might become so, and the hybrid hasn't tested any other charge. The valence-band top is the perfect cell's highest level, moved by r²SCAN's step from its k-point to the true top, and the gap of 8.0 eV is DD-RSH-CAM's by our DFT code. The 4f electrons of Pr are held in the core, so any band edge, level or trapping that they would bring is left out. DD-RSH-CAM's share of exact exchange falls from 100% at short range to 28% at long range, which is the inverse of the crystal's electronic permittivity, and is half way between at 0.3 Å.", "As the Fermi level rises through the gap, the defect's charge goes from +1 to −1. (+1/−1) lies 5.24 eV above the valence-band top and 2.78 eV below the conduction-band bottom. It takes more than one electron at once (negative U), and there the charge 0 lies 1.49 eV higher.", "Counting from the valence-band top, the study from r²SCAN's energies, in HSE06's gap of 6.3 eV, has (+1/−1) at 3.92 eV. That puts (+1/−1) 2.42 eV below HSE06's conduction-band bottom.", "At a charge of +1, it has 1 O at 1.00 Å. At a charge of −1, it has 1 B at 1.24 Å.", "The remaining notes are on the crystal's structure and ground state.", "Only estimates put some other structures of this formula higher, so one may still be lower. They rest on stored DFT results in VASP's r²SCAN, shifted by a fit to the scale of our DFT code's r²SCAN. Only the shift depends on structures that a learned potential relaxed."]}, "run_times": {"this_property": ["Our DFT code, r²SCAN DFPT permittivity and Born charges with their ground state (20 atoms, 36 k-points, 144-point k-mesh for the field's response in a reduced basis): 95 s on 16 vCPUs (AMD EPYC).", "Our DFT code, RPA@r²SCAN dielectric matrix at one q-point with its ground state (20 atoms, 2 k-points, 1,004 empty bands, 150 eV screening cutoff): 21 s on 16 vCPUs (Intel Xeon).", "Our DFT code, DD-RSH-CAM single point (20 atoms, 24 k-points): 27 s on 16 vCPUs (AMD EPYC).", "Our DFT code, DD-RSH-CAM's screened stand-in single point with band energies (20 atoms, 24 k-points, bands at 1 k-point): 48 s on 16 vCPUs (Intel Xeon).", "Our DFT code, r²SCAN single point (20 atoms, 36 k-points): 9 s on 4 vCPUs (AMD EPYC).", "Our DFT code, HSE06 single point with band energies (20 atoms, 24 k-points, bands at 1 k-point): 40 s on 16 vCPUs (AMD EPYC).", "Our DFT code, r²SCAN single point with band energies (20 atoms, 90 k-points, bands at 4 k-points): 12 s on 4 vCPUs (AMD EPYC).", "Our DFT code, r²SCAN DFPT Γ-point phonons, permittivity and Born charges with their ground state (20 atoms, 36 k-points, 144-point k-mesh for the field's response in a reduced basis): 3.3 min on 16 vCPUs (AMD EPYC).", "pydefect, finite-size charge corrections, 15 runs: 2 to 3 s each on 4 vCPUs, summing to 31 s.", "Its runs, timed or not, include those on the perfect crystal, and the semilocal search for the defect's structures."]}}